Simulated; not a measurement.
{"formula": "LaRhPtP2", "space_group": "P4/nmm", "property": "relaxed structure and formation energy", "method": {"name": "r²SCAN", "program": "dft", "known_error": "On compounds other than oxides and halides in our tests, it missed measured formation enthalpies by 0.06 eV per atom and volumes by 1.6% on average. Its competing phases and elements may have used any of our builds. Put on one zero, their energies agreed within 0.13 meV per atom in nine of ten, but about one magnetic run in fifty ended in another state."}, "notes": ["A learned potential took the relaxation's first steps, and DFT finished it. No distortion of lower symmetry was looked for, except any that an order of spins or orbitals brings, so the crystal may be unstable against one.", "The values with spin–orbit coupling rest on a further run, with no atom moved and the spins started along c. All the others leave it out.", "The hull is built from a list of measured and predicted phases of these elements, in the same method. Most of those were relaxed by a learned potential and then loosely by DFT, which in a few left the potential's cell as it was.", "In our tests the cohesive energies of 22 transition metals missed by 0.4 eV per atom on average, and a compound carries its elements' errors in proportion.", "The states at the Fermi level are averaged over about 0.1 eV.", "A label such as P1 counts that element's sites, in the structure's order.", "The formation energy is relative to double hcp La, fcc Rh, fcc Pt and black P (measured enthalpies usually start from red P or else from white P, which lies higher).", "Our list of phases has no other structure of this formula, so none was compared.", "The magnetic orders were compared without spin–orbit coupling, which is strong on Rh, and can change which is lowest.", "r²SCAN can give a metal moments that are too large, or that the real one lacks, and can choose the wrong order."], "caution": "Some of these results are doubtful; see the notes after them.", "values": {"formation_energy_eV_per_atom": -1.182, "energy_above_hull_meV_per_atom": 71, "cohesive_energy_eV_per_atom": 5.55, "band_gap_eV": 0.0, "states_at_fermi_level_per_eV_per_atom": 0.38, "unenhanced_sommerfeld_coefficient_mJ_per_K2_per_mol_of_atoms": 0.91, "density_g_per_cm3": 9.44, "volume_Å3_per_atom": 17.55, "magnetic_order": "antiferromagnetic", "kind_of_order_is_decided_in_this_method": false, "net_moment_μB_per_formula_unit": 0.0, "formation_energy_with_spin_orbit_eV_per_atom": -1.177, "band_gap_with_spin_orbit_eV": 0.0, "states_at_fermi_level_with_spin_orbit_per_eV_per_atom": 0.4, "dimensions_of_bonding": 3, "is_polar": false, "nearest_neighbours_Å": {"Pt–P": 2.41, "Rh–P": 2.47, "La–P": 3.21}, "neighbours": {"La": "8 P (4 at 3.21 and 4 at 3.24 Å), 4 Rh at 3.23 Å and 5 Pt (4 at 3.28 and 1 at 3.52 Å) [1 more P at 3.68 Å]", "Rh": "4 P at 2.47 Å, 4 Rh at 3.01 Å and 4 La at 3.23 Å [RhP₄ tetrahedron, angles 105 to 119°]", "Pt": "5 P (4 at 2.41 and 1 at 2.47 Å) and 5 La (4 at 3.28 and 1 at 3.52 Å) [distorted PtP₅ square pyramid]", "P1": "4 Pt at 2.41 Å and 4 La at 3.21 Å", "P2": "1 Pt at 2.47 Å, 4 Rh at 2.47 Å and 4 La at 3.24 Å"}, "shortest_distances_of_other_pairs_Å": {"Pt–Pt": 3.75}, "lowest_mixture_of_other_formulas": [{"formula": "LaPtP", "space_group": "P6_3/mmc", "share_of_atoms": 0.45, "formation_energy_eV_per_atom": -1.553, "structure_is_from": "the Materials Project"}, {"formula": "Rh2P", "space_group": "Fm-3m", "share_of_atoms": 0.3, "formation_energy_eV_per_atom": -0.844, "structure_is_from": "the Materials Project"}, {"formula": "PtP2", "space_group": "Pa-3", "share_of_atoms": 0.15, "formation_energy_eV_per_atom": -0.794, "structure_is_from": "the Materials Project"}, {"formula": "LaP", "space_group": "Fm-3m", "share_of_atoms": 0.1, "formation_energy_eV_per_atom": -1.823, "structure_is_from": "the Materials Project"}], "energy_above_that_mixture_meV_per_atom": 71}, "structure": {"origin_choice": 2, "cell": {"a": 4.262, "c": 9.66}, "sites": [["La", "2c", 0.25, 0.25, 0.2512], ["Rh", "2a", 0.75, 0.25, 0], ["Pt", "2c", 0.25, 0.25, 0.6155], ["P", "2b", 0.75, 0.25, 0.5], ["P", "2c", 0.25, 0.25, 0.8707]], "relaxed_in": "r²SCAN", "before_relaxation": {"source": "a calculated one from the Open Quantum Materials Database", "space_group": "P4/nmm", "origin_choice": 2, "cell": {"a": 4.262, "c": 9.726}, "sites": [["La", "2c", 0.25, 0.25, 0.2516], ["Rh", "2a", 0.75, 0.25, 0], ["Pt", "2c", 0.25, 0.25, 0.6178], ["P", "2b", 0.75, 0.25, 0.5], ["P", "2c", 0.25, 0.25, 0.8689]]}}, "notes_on_the_results": {"notes": ["Through its 8 P, La shares faces with 4 La and 5 Pt, edges with 4 La and 4 Rh, and corners with 4 La, 8 Rh and 4 Pt. Through its 4 P, Rh shares edges with 4 La and 4 Rh, and corners with 8 La, 4 Rh (Rh–P–Rh 119°) and 4 Pt. Through its 5 P, Pt shares faces with 5 La, edges with 4 Pt, and corners with 4 La, 4 Rh and 4 Pt (Pt–P–Pt 125°).", "The magnetic order is undecided, since the lowest states are too close to rank with confidence."]}, "run_times": {"relaxation_and_ground_state": ["The learned potential PET-MAD, first guess at the structure, which DFT may not use (10 atoms): 10 s on 4 vCPUs (AMD EPYC).", "r²SCAN single point, 8 runs: from 7 s (10 atoms, 192 k-points, light settings) to 35 s (10 atoms, 486 k-points, spin-polarised) on 4 vCPUs (AMD EPYC), summing to 2.5 min.", "r²SCAN single point, 5 runs (spin-polarised): from 13 s (10 atoms, 512 k-points) to 34 s (40 atoms, 48 k-points, light settings) on 16 vCPUs (AMD EPYC), summing to 96 s.", "r²SCAN relaxation (10 atoms, 216 k-points, spin-polarised, 6 steps): 14 s on 16 vCPUs (AMD EPYC).", "r²SCAN single point, 2 runs (spin-polarised, light settings): 91 s (10 atoms, 192 k-points) and 2.8 min (20 atoms, 98 k-points) on 4 vCPUs (AMD EPYC).", "r²SCAN single point, 2 runs (20 atoms, spin-polarised, light settings): 36 s (96 k-points) and 45 s (128 k-points) on 16 vCPUs (AMD EPYC).", "r²SCAN single point with band energies (20 atoms, 256 k-points, bands at 77 k-points, spin-polarised): 35 s on 16 vCPUs (AMD EPYC).", "r²SCAN single point with density of states (20 atoms, 50 k-points, 400-point k-mesh for the density of states, spin-polarised): 19 s on 16 vCPUs (AMD EPYC).", "r²SCAN+SOC single point with density of states (20 atoms, 50 k-points, 400-point k-mesh for the density of states): 62 s on 16 vCPUs (AMD EPYC).", "Together these used 1.8 vCPU-hours."]}}